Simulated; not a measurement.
{"formula": "Co2PdBr6", "space_group": "C2/c", "property": "magnetic ground state among collinear orders", "method": {"name": "r²SCAN+U+rVV10 (U = 2.3 eV on Co)", "program": "dft", "known_error": "On oxides and halides with a U in our tests, it told rightly whether a magnet has a net moment or is an antiferromagnet in 158 of 184, missed measured ordered moments by 0.3 μB on average, and gave an order to 10 of 11 that really have none. Its competing phases and elements may have used any of our builds. Put on one zero, their energies agreed within 0.13 meV per atom in nine of ten, but about one magnetic run in fifty ended in another state."}, "notes": ["The moments are spins alone, and a site's is that within a sphere whose radius is about 0.4 of its atom's shortest bond.", "A label such as Br1 counts that element's sites, in the structure's order.", "In our tests on five chlorides and bromides, the gap in r²SCAN with a U was up to 1.5 eV too narrow."], "caution": "Some of these results are doubtful; see the notes after them.", "structure": {"cell": {"a": 12.32, "b": 10.869, "c": 7.287, "beta": 91.97}, "sites": [["Co", "8f", 0.1861, 0.0717, 0.3003], ["Pd", "4e", 0, 0.403, 0.25], ["Br", "8f", 0.1189, 0.4274, 0.6509], ["Br", "8f", 0.1202, 0.0958, 0.6088], ["Br", "8f", 0.1258, 0.2516, 0.1249]], "relaxed_in": "r²SCAN+U+rVV10 (U = 2.3 eV on Co)", "starting_structure": "a calculated one from the Alexandria database"}, "values": {"magnetic_order": "antiferromagnetic", "kind_of_order_is_decided_in_this_method": true, "net_moment_μB_per_formula_unit": 0.0, "site_moments_μB": {"Co": [2.59, -2.59], "Br1": [0.04, -0.04], "Br3": [0.04, -0.04]}, "list_of_orders": [{"order": "the ground state's order (spins opposed in all of the Co–Co pairs at 3.96 Å, all at 4.62 Å and none at 5.07 Å)", "energy_meV_per_magnetic_atom": -13.3}, {"order": "spins opposed in all of the Co–Co pairs at 3.96 Å, all at 4.62 Å and all at 5.07 Å", "energy_meV_per_magnetic_atom": -13.3}, {"order": "spins opposed in all of the Co–Co pairs at 3.96 Å, none at 4.62 Å and none at 5.07 Å", "energy_meV_per_magnetic_atom": -12.7}, {"order": "spins opposed in all of the Co–Co pairs at 3.96 Å, none at 4.62 Å and all at 5.07 Å", "energy_meV_per_magnetic_atom": -12.6}, {"order": "parallel spins", "energy_meV_per_magnetic_atom": 0}]}, "ground_state": {"method": "r²SCAN+U+rVV10", "program": "dft", "energy_above_hull_meV_per_atom": 91}, "notes_on_the_results": {"notes": ["By their coarse meshes of k-points, the list's energies can be several meV off.", "Spins are opposed in all of the Co–Co pairs at 3.96 Å and in all at 4.62 Å. The spins form (110) layers 1.2 to 3.9 Å apart, two up and two down.", "This is the lowest state found from 11 collinear starts. The list's distances and energies, per Co, are from rougher runs with fewer k-points, on the structure relaxed from parallel spins. With the full k-points, and relaxed only where that promised a gain, this state lies 13.3 meV per Co below parallel spins. Relaxing this order promised next to no gain, so its structure is the one to which the parallel start relaxed. The list leaves out further states, from −7.0 up.", "The electrons with a U may settle in several states, and this is the lowest that a search found in this cell."]}}